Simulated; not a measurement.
{"formula": "YFe2B2", "space_group": "P-1", "property": "magnetic ground state among collinear orders", "method": {"name": "r²SCAN", "program": "dft", "known_error": "On metals of V to Ni other than oxides and halides in our tests, it told rightly whether a magnet has a net moment or is an antiferromagnet in 82 of 96, made strong magnets' net moments 14% too large on average, and gave moments to 13 of 22 that have no magnetic order. Its competing phases and elements may have used any of our builds. Put on one zero, their energies agreed within 0.13 meV per atom in nine of ten, but about one magnetic run in fifty ended in another state."}, "notes": ["The moments are spins alone, and a site's is that within a sphere whose radius is about 0.4 of its atom's shortest bond.", "A label such as Fe1 counts that element's sites, in the structure's order.", "r²SCAN puts the magnetic metals Cr, Fe and Co too low in energy beside many of their compounds, so one that has been made can seem unstable, most of all where that element is among its competing phases.", "Plain r²SCAN's moments in the antiferromagnetic metals that we tested were about right where the measured ones are large, but 1 to 2 μB too high where those are about 2 μB or less. Plain r²SCAN also gives moments, small or large, to many metals that have no magnetic order."], "caution": "Some of these results are doubtful; see the notes after them.", "values": {"magnetic_order": "antiferromagnetic", "kind_of_order_is_decided_in_this_method": true, "net_moment_μB_per_formula_unit": 0.0, "site_moments_μB": {"Fe1": [1.97, -1.97], "Fe2": [2.22, -2.22], "B2": [0.03, -0.03]}, "list_of_orders_from_another_structure_or_filling": [{"order": "spins opposed in none of the Fe–Fe pairs at 2.39 Å, none at 2.50 Å and all at 3.32 Å", "energy_meV_per_magnetic_atom": -10.4}, {"order": "spins opposed in none of the Fe–Fe pairs at 2.39 Å, half at 2.50 Å and none at 3.32 Å", "energy_meV_per_magnetic_atom": -3.4}, {"order": "parallel spins", "energy_meV_per_magnetic_atom": 0}, {"order": "the ground state's order (spins opposed in none of the Fe–Fe pairs at 2.39 Å, half at 2.50 Å and half at 3.32 Å)", "energy_meV_per_magnetic_atom": 6.9}, {"order": "spins opposed in all of the Fe–Fe pairs at 2.39 Å, all at 2.50 Å and none at 3.32 Å", "energy_meV_per_magnetic_atom": 134}]}, "structure": {"cell": {"a": 4.833, "b": 5.19, "c": 5.886, "alpha": 101.65, "beta": 104.94, "gamma": 112.27}, "sites": [["Y", "2i", 0.1572, 0.4256, 0.2711], ["Fe", "2i", 0.1551, 0.1665, 0.7414], ["Fe", "2i", 0.4261, 0.0041, 0.1722], ["B", "2i", 0.3204, 0.0116, 0.4873], ["B", "2i", 0.4246, 0.616, 0.9451]], "relaxed_in": "r²SCAN", "starting_structure": "a guess, made by putting other elements into another crystal's structure, and relaxing or resizing it with learned potentials"}, "ground_state": {"method": "r²SCAN", "program": "dft", "energy_above_hull_meV_per_atom": 61}, "notes_on_the_results": {"notes": ["By their coarse meshes of k-points, the list's energies can be several meV off.", "The runs in the list of orders had another structure, spin state or filling of the orbitals than the ground state, so their energies don't measure the coupling of its spins.", "The crystal's relaxation began in space group C2/c with 10 atoms in the primitive cell, and didn't keep that symmetry.", "Another structure of this formula, a measured one (COD 1510693) in space group I4/mmm, lies 13 meV per atom below the crystal.", "Spins are parallel out to 2.48 Å, and opposed in all of the Fe1–Fe1 pairs at 2.68 Å and in none of the Fe1–Fe2 pairs at 2.82 Å.", "This is the lowest state found from 18 collinear starts. The list's distances and energies, per Fe, are from rougher runs with fewer k-points, on the structure to which parallel spins first relaxed. With the two compared states relaxed and with the full k-points, this state lies 78 meV per Fe below parallel spins. The order that is lowest in the list was relaxed too, and ended clearly higher. The list leaves out further states, from +10.7 up.", "This order ends lower than in the list, after a relaxation that strains the crystal by up to 5.8% and shifts atoms by up to 0.33 Å.", "Parallel spins gain 55 meV per Fe by a distortion that changes the crystal's symmetry, to which an opposed order led, and the comparison allows for that."]}}